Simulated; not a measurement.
{"formula": "AgInSe2", "space_group": "I-42d", "property": "relaxed structure and ground state", "method": {"name": "r²SCAN+rVV10", "program": "dft", "in_general": "The crystal is relaxed with density functional theory in a plane-wave PAW code, using r²SCAN+rVV10, with spin. That is r²SCAN, a meta-GGA functional, with the nonlocal rVV10 term for dispersion forces. DFT starts from a learned potential's guess (PET-MAD or PET-OMat) where that lies near the starting structure, and from the starting structure too where the guess goes far. A few collinear magnetic orders are tried wherever a moment survives, and the relaxation keeps the starting symmetry unless such an order lowers it. All this is at 0 K, for perfectly ordered crystals, without zero-point energy, spin–orbit coupling or a Hubbard U."}, "values": {"volume_Å3_per_atom": 27.6, "density_g_per_cm3": 5.72, "formation_energy_eV_per_atom": -0.499, "cohesive_energy_eV_per_atom": 3.3, "band_gap_eV": 0.36, "least_direct_gap_eV": 0.36, "magnetic_order": "none"}, "structure": {"cell": {"a": 6.124, "c": 11.774}, "sites": [["Ag", "4a", 0, 0, 0], ["In", "4b", 0, 0, 0.5], ["Se", "8d", 0.2556, 0.25, 0.125]], "relaxed_in": "r²SCAN+rVV10", "starting_structure": "a measured one from the Crystallography Open Database", "before_relaxation": {"space_group": "I-42d", "cell": {"a": 6.104, "c": 11.712}, "sites": [["Ag", "4a", 0, 0, 0], ["In", "4b", 0, 0, 0.5], ["Se", "8d", 0.2585, 0.25, 0.125]]}}, "measured": ["Measured at an unlisted temperature: a = 6.104 Å and c = 11.712 Å (Japanese Journal of Applied Physics 19, 85, 1980; COD 1509409). The relaxed volume is 1.2% larger. In the measured cell, the relaxed fractional coordinates put every atom within 0.02 Å of its measured place."], "notes_on_the_results": {"notes": ["Relaxed AgInSe₂: space group I-42d, 8 atoms in the primitive cell, 27.60 Å³ per atom, 5.72 g/cm³", "Neighbours: Ag has 4 Se at 2.64 Å [AgSe₄ tetrahedron]. In has 4 Se at 2.60 Å [InSe₄ tetrahedron]. Se has 2 In at 2.60 Å and 2 Ag at 2.64 Å.", "Formation energy: −0.499 eV per atom, from fcc Ag (space group Fm-3m), fcc In (space group Fm-3m) and trigonal Se (space group P3_121).", "Magnetism: no moments survive from a start with parallel spins.", "Band gap (r²SCAN+rVV10): 0.36 eV, direct, at Γ."]}, "run_times": {"this_calculation": ["r²SCAN+rVV10 single point, 5 runs (8 atoms): from 7 s (75 k-points, light settings) to 62 s (75 k-points, spin-polarised) on 4 vCPUs (Intel Xeon), summing to 2.5 min.", "r²SCAN+rVV10 relaxation (8 atoms, 75 k-points, 4 steps): 69 s on 4 vCPUs (Intel Xeon).", "r²SCAN+rVV10 single point with band energies, 3 runs (8 atoms, 5×5×5 k-mesh): from 16 s (bands at 3 k-points) to 56 s (bands at 70 k-points) on 4 vCPUs (Intel Xeon), summing to 98 s.", "Together these used 21 vCPU-minutes."]}}